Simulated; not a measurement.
{"reaction": "[Rh(H₂O)₆]³⁺ + C₃H₃N₂⁻ ⇌ [Rh(C₃H₄N₂)(OH)(H₂O)₄]²⁺ + H₂O", "what": "Binding of C₃H₃N₂⁻, to give Rh(III) with 1 × imidazole, at a net charge of +2", "ligand": {"name": "imidazole", "as_a_neutral_molecule": "C₃H₄N₂", "SMILES_without_its_movable_protons,_and_with_its_donors_numbered": "c1c[n-:1]c[n:2]1"}, "about": "An equilibrium in water at 25 °C and infinite dilution, of the sort that decides what wet etches, cleans and polishes dissolve and keep in solution. A complex here has one central atom, and is given in its lowest form found, with whatever number of bound waters that has. Ions and ligands are crossed to fill series, so many of these species would really precipitate, polymerise or react further, or form too slowly to be seen, and none of that is considered.", "series": ["Binding of C₃H₃N₂⁻, to give M(III) with 1 × imidazole, at a net charge of +2", "Binding of L, with a charge of −1, to give Rh(III) with 1 × L, at a net charge of +2", "Binding of C₃H₃N₂⁻, to give Rh(III) with n × imidazole, at a net charge of +3 − n"], "method": {"solvent": "There are two models of the water, both inside a continuum. The fuller one gives each solute 12 explicit outer waters, beyond any that are bound to its centre. The other has no outer waters. The continuum has no hydrogen bonds, and hydrates small or highly charged ions too weakly, so without outer waters a reaction that neutralises charge is often too favourable by many powers of ten.", "structures": "The learned potential OrbMol-v2, with a cheap continuum and corrections from DFT, searched the number of bound waters, the donors, the protons' places, the shape and the conformation. The lowest forms were then relaxed in B3LYP-D4 by PySCF, in C-PCM water with SMD's radii, with def2-SVP on H to F, def2-TZVP on heavier atoms (less the main groups' f functions), and diffuse functions on N, chalcogens and halogens. They were ranked by their free energy in ωB97M-V, the main method, less 8 kJ/mol for each bound water, which is our estimate of its gain from outer waters. The lowest was given outer waters, as were any close second and any likely form with one or two more bound waters, which may last only among outer ones. The lowest of those was then taken, by that method and the potential's vibrations, or by DFT's own where those were in doubt. It's used in every method. The model with no outer waters uses the form from which that cluster was begun, which needn't be its own lowest. Except under its clusters, a species is described below as it is with no outer waters.", "outer_waters": "The learned potential searched about 250 arrangements of the outer waters on that form, and B3LYP-D4 relaxed the whole of the likeliest cluster in which the solute keeps its protons and ligands. Its vibrations are from one-sided differences of DFT's forces, less the potential's estimate of their anharmonic error. A solute X has the chemical potential of X(H₂O)₁₂, less that of (H₂O)₁₂ at a twelfth of the liquid's concentration. One minimum so stands for the liquid's many arrangements. Bound waters may come off as it relaxes, which leaves more than 12 outer ones, and those further ones are subtracted at water's own chemical potential. The solute's conformation isn't searched again among the waters, so it may keep an inner hydrogen bond that they would really open. A free ligand, or an ion with only water's ligands, usually has the mean of two or three independent searches. Any CCSD(T) value with outer waters is ωB97M-V's, plus what CCSD(T) changes in the reaction without them, in which each proton is for this counted as H₃O⁺ less H₂O. There is none if a species has another form among the waters.", "free_energies": "All methods share the terms for nuclear motion: a rigid rotor with B3LYP-D4's unscaled harmonic vibrations, from differences of its forces, with Grimme's free-rotor entropy for modes under about 100 cm⁻¹. Small imaginary wavenumbers, which waters' nearly free turns often give, count as real. The terms include the spin's multiplicity and the symmetry number, which for a complex and its clusters is that of its donors on the nearest ideal polyhedron, halved if it's chiral and its ligand isn't. A linear complex has the whole molecule's, if that is larger. Other forms, conformers and orbital degeneracy aren't counted. Solutes are at 1 mol/L, and water is the pure liquid.", "energies": "Final energies are single points by PySCF, in the def2-TZVPD basis with density fitting, in SMD's continuum of water at 25 °C, with SMD18's radii for Br and I and at least 2 Å for each metal. Elements past Kr have def2's scalar-relativistic core potentials, and there is no other relativity, no spin–orbit coupling and no counterpoise correction. The second continuum is C-PCM, with 1.2 times the van der Waals radii (1.32 Å for H, and at least 2.4 Å for metals) and no surface tensions. The values in a vacuum are on the same structures. There most ions with two or more negative charges don't bind their last electrons, which only the basis holds in. CCSD(T) is a composite estimate of its basis limit in a vacuum, with ωB97M-V's solvation energy added: Hartree–Fock in quadruple zeta, MP2's correlation extrapolated from triple and quadruple zeta (both by PySCF), and Psi4's DLPNO-CCSD(T) less its local MP2 in triple zeta, with its normal cut-offs, but for a tight one on pairs and looser ones on triples. The bases are jun-cc-pV(n+d)Z for H, B to F and Al to Cl, cc-pwCVnZ for the d block, and aug-cc-pwCVnZ less its highest diffuse shell for the heavier p block, with core potentials from Cu on. The d block's outer cores and the heavier p block's d shells are correlated, and other cores are frozen. On 14 small reactions of ours, the local approximation was 0.014 eV (0.6% of their mean size) from canonical CCSD(T) on average, and at most 0.04 eV (3%), and bound every complex a little too weakly.", "water": "With outer waters, a water molecule's chemical potential is the step from (H₂O)₁₂ to (H₂O)₁₃, by the means of about 16 searches of each. Without them, it's that of one molecule in the continuum, at 55.34 mol/L.", "properties": "Charges, spins and Wiberg's bond orders are of ωB97M-V's orbitals in SMD, in intrinsic atomic orbitals that are built on the free atoms' Hartree–Fock orbitals. The frontier levels are that calculation's too, where the lowest empty one is often a diffuse state, and the dipole is about the centre of mass.", "tests": "Of 464 species that were searched again with twice the starts, 13 came out over 14 kJ/mol lower with outer waters, which is 2.5 powers of ten in a constant, and 13 as much higher. The largest fall was 25 kJ/mol. Of 925 searches of outer waters on ions that had several, 1 ended over 25 kJ/mol above their middle one, or the lower of two. Such a stray is left out, but wouldn't be noticed in a complex with a ligand, which nearly always has only one. In 189 reactions with no outer waters, ωB97M-V/def2-QZVPPD was 2.9 kJ/mol from the main method on average (4.2% of their free energies' mean size). In 189 reactions with no outer waters, ωB97M-V by Psi4 was 0.9 kJ/mol from the main method on average (1.3% of their free energies' mean size).", "runs": "The runs below include those on rival forms, whose warnings needn't apply to the forms that are used."}, "results": [{"model": "with 12 outer waters", "equation": "[Rh(H₂O)₆]³⁺ + C₃H₃N₂⁻ ⇌ [Rh(C₃H₄N₂)(OH)(H₂O)₄]²⁺ + H₂O", "known_error": "Against 553 binding constants that were measured, or follow from measured constants, ωB97M-V's values with 12 outer waters were 2.5 powers of ten off on average (50% of their mean size), with a mean error of +1.8. The other methods' average misses were: PBE0-D3(BJ) 3.3, r²SCAN-D4 2.9, CCSD(T) 2.5 (on 131). Between like-charged cases that differ only in the ion or the ligand, the 2741 changes were off by 67% of their measured mean size, and 92% of the 1754 of a power of ten or more had the right sign. Within one oxidation state, the 2708 changes were off by 67% of their measured mean size, and 92% of the 1736 of a power of ten or more had the right sign. The check of ωB97M-V, whose marks were 2 powers of ten, 50% and 85%, was missed. For the 270 with a ligand that we class, like this one, as binding by one donor, the mean error was +0.3, with a standard deviation of 1.9. For the 51 with this case's charges, the mean error was +0.3, with a standard deviation of 2.1. For the 24 with this ligand, the mean error was +1.0, with a standard deviation of 1.2. Too few have this ion to give an error for those.", "scatter": "Independent searches of one solute's outer waters scatter by about 6 kJ/mol, which here is a standard deviation of about 1.3 in the value.", "log₁₀ K of binding": {"ωB97M-V": 23.9, "PBE0-D3(BJ)": 24.6, "r²SCAN-D4": 24.7, "CCSD(T)": 26.3}, "agreement": "The 4 methods agree in sign, and span 2.4, or 10% of ωB97M-V's value. They share the structures and the model of the water, whose errors aren't in that spread."}, {"model": "with no outer waters", "equation": "[Rh(H₂O)₆]³⁺ + C₃H₃N₂⁻ ⇌ [Rh(C₃H₄N₂)(OH)(H₂O)₄]²⁺ + H₂O", "known_error": "Against 553 binding constants that were measured, or follow from measured constants, ωB97M-V's values with no outer waters were 9.3 powers of ten off on average (185% of their mean size), with a mean error of +9.3. The other methods' average misses were: PBE0-D3(BJ) 10.0, r²SCAN-D4 10.1, LC-ωPBE-D3(BJ) 10.4, CCSD(T) 9.1 (on 188). Between like-charged cases that differ only in the ion or the ligand, the 2741 changes were off by 121% of their measured mean size, and 93% of the 1754 of a power of ten or more had the right sign. Within one oxidation state, the 2708 changes were off by 120% of their measured mean size, and 93% of the 1736 of a power of ten or more had the right sign. The check of ωB97M-V, whose marks were 2 powers of ten, 50% and 85%, was missed. For the 270 with a ligand that we class, like this one, as binding by one donor, the mean error was +6.9, with a standard deviation of 5.1. For the 51 with this case's charges, the mean error was +10.5, with a standard deviation of 5.4. For the 24 with this ligand, the mean error was +1.2, with a standard deviation of 1.1. Too few have this ion to give an error for those.", "log₁₀ K of binding": {"ωB97M-V": 34.7, "PBE0-D3(BJ)": 36.4, "r²SCAN-D4": 36.8, "LC-ωPBE-D3(BJ)": 37.2, "CCSD(T)": 37.1}, "agreement": "The 5 methods agree in sign, and span 2.5, or 7% of ωB97M-V's value. They share the structures and the model of the water, whose errors aren't in that spread.", "in_another_continuum": {"ωB97M-V in C-PCM": 45.6}}], "free_energy's_parts_kJ_per_mol": {"ωB97M-V energy in a vacuum": -1590.6, "ωB97M-V SMD solvation": 1388.5, "B3LYP-D4 nuclear motion, with spin and symmetry": 4.0, "total with no outer waters": -198.1, "ωB97M-V change to the model with outer waters": 61.6, "total with 12 outer waters": -136.5}, "species": [{"species": "[Rh(H₂O)₆]³⁺", "spin": "singlet", "spins_tried": ["singlet"], "coordination_number": 6, "shape": "octahedral", "bonds_to_the_centre": [{"donor": "H₂O", "B3LYP-D4_lengths_Å": [2.039, 2.039, 2.04, 2.04, 2.041, 2.042], "ωB97M-V_bond_orders": [0.37, 0.37, 0.37, 0.37, 0.37, 0.37]}], "ωB97M-V_charges_e": {"Rh": 1.47, "H₂O, on average": 0.26}, "most_positive_proton": {"on": "O", "ωB97M-V_charge_e": 0.458, "B3LYP-D4_bond_length_Å": 0.976}, "ωB97M-V_levels_eV": {"highest filled": -11.937, "lowest empty": -0.807}, "ωB97M-V_dipole_D": 5.54, "ωB97M-V_SMD_solvation_energy_kJ_per_mol": -2022.3, "CCSD_T1_diagnostic": 0.0169, "B3LYP-D4_zero_point_energy_kJ_per_mol": 412.5, "symmetry_number": 24, "searched": {"relaxations by the learned potential": 264, "constitutions ranked by DFT": 4, "forms that DFT began to relax": 5}, "its_clusters_with_outer_waters": [{"hydrogen_bonds_given_to_the_outer_waters": 12, "hydrogen_bonds_taken_from_them": 3, "ωB97M-V_charge_on_them_e": 1.0, "B3LYP-D4_bonds_to_the_centre_Å": {"H₂O": [2.039, 2.041, 2.051, 2.056, 2.058, 2.059]}, "ωB97M-V_chemical_potential_less_that_with_no_outer_waters_kJ_per_mol": -100.4}, {"hydrogen_bonds_given_to_the_outer_waters": 12, "hydrogen_bonds_taken_from_them": 4, "ωB97M-V_charge_on_them_e": 0.99, "B3LYP-D4_bonds_to_the_centre_Å": {"H₂O": [2.039, 2.042, 2.045, 2.051, 2.061, 2.067]}, "ωB97M-V_chemical_potential_less_that_with_no_outer_waters_kJ_per_mol": -102.0}, {"hydrogen_bonds_given_to_the_outer_waters": 12, "hydrogen_bonds_taken_from_them": 3, "ωB97M-V_charge_on_them_e": 1.0, "B3LYP-D4_bonds_to_the_centre_Å": {"H₂O": [2.043, 2.046, 2.048, 2.051, 2.059, 2.06]}, "ωB97M-V_chemical_potential_less_that_with_no_outer_waters_kJ_per_mol": -105.0}]}, {"species": "C₃H₃N₂⁻", "spin": "singlet", "ωB97M-V_most_negative_donor's_charge_e": -0.58, "ωB97M-V_levels_eV": {"highest filled": -7.769, "lowest empty": 1.489}, "ωB97M-V_dipole_D": 1.73, "ωB97M-V_SMD_solvation_energy_kJ_per_mol": -265.9, "CCSD_T1_diagnostic": 0.0125, "B3LYP-D4_zero_point_energy_kJ_per_mol": 152.1, "symmetry_number": 2, "searched": {"relaxations by the learned potential": 132, "constitutions ranked by DFT": 1, "forms that DFT began to relax": 1}, "its_clusters_with_outer_waters": [{"hydrogen_bonds_given_to_the_outer_waters": 0, "hydrogen_bonds_taken_from_them": 4, "ωB97M-V_charge_on_them_e": -0.36, "ωB97M-V_chemical_potential_less_that_with_no_outer_waters_kJ_per_mol": 6.2}, {"hydrogen_bonds_given_to_the_outer_waters": 0, "hydrogen_bonds_taken_from_them": 4, "ωB97M-V_charge_on_them_e": -0.37, "ωB97M-V_chemical_potential_less_that_with_no_outer_waters_kJ_per_mol": -1.5}, {"hydrogen_bonds_given_to_the_outer_waters": 0, "hydrogen_bonds_taken_from_them": 4, "ωB97M-V_charge_on_them_e": -0.36, "ωB97M-V_chemical_potential_less_that_with_no_outer_waters_kJ_per_mol": -8.1}]}, {"species": "[Rh(C₃H₄N₂)(OH)(H₂O)₄]²⁺", "spin": "singlet", "spins_tried": ["singlet"], "coordination_number": 6, "shape": "octahedral", "opposite_each_other": ["H₂O and H₂O", "H₂O and OH", "H₂O and ring N of C₃H₄N₂"], "bonds_to_the_centre": [{"donor": "ring N of C₃H₄N₂", "B3LYP-D4_lengths_Å": [1.992], "ωB97M-V_bond_orders": [0.51]}, {"donor": "OH", "B3LYP-D4_lengths_Å": [1.965], "ωB97M-V_bond_orders": [0.6]}, {"donor": "H₂O", "B3LYP-D4_lengths_Å": [2.055, 2.056, 2.11, 2.134], "ωB97M-V_bond_orders": [0.34, 0.34, 0.26, 0.24]}], "ωB97M-V_charges_e": {"Rh": 1.34, "C₃H₄N₂": 0.36, "H₂O, on average": 0.2, "OH": -0.52}, "the_ligands'_movable_protons_are_on": {"ring N": 1}, "most_positive_proton": {"on": "O", "ωB97M-V_charge_e": 0.449, "B3LYP-D4_bond_length_Å": 0.975}, "ωB97M-V_levels_eV": {"highest filled": -9.565, "lowest empty": 0.069}, "ωB97M-V_dipole_D": 2.93, "ωB97M-V_SMD_solvation_energy_kJ_per_mol": -868.9, "CCSD_T1_diagnostic": 0.0178, "B3LYP-D4_zero_point_energy_kJ_per_mol": 500.4, "symmetry_number": 1, "searched": {"relaxations by the learned potential": 176, "constitutions ranked by DFT": 7, "forms that DFT began to relax": 8}, "B3LYP-D4_harmonic_wavenumbers_cm⁻¹": "35 46 86 111 135 138 151 161 176 185 192 200 202 212 220 260 279 310 384 398 449 456 573 594 605 620 653 656 674 682 736 751 752 788 836 856 888 929 970 978 1078 1098 1143 1217 1285 1379 1466 1548 1582 1589 1590 1594 1614 3282 3294 3300 3590 3684 3692 3711 3723 3757 3760 3773 3785 3793", "B3LYP-D4_atoms_Å": "Rh 0.000 0.000 0.000; C 0.339 0.892 -4.055; C 0.025 1.219 -2.762; N 0.266 0.109 -1.972; C 0.712 -0.867 -2.759; N 0.766 -0.417 -4.024; H 0.296 1.467 -4.975; H -0.348 2.151 -2.349; H 0.993 -1.869 -2.445; O -1.809 0.953 -0.212; O 0.950 1.886 0.313; O -0.821 -1.781 -0.123; O 1.827 -0.924 0.188; O -0.343 -0.090 2.080; H -1.391 -1.812 -0.908; H 2.192 -0.845 1.088; H -2.436 0.447 -0.761; H 0.356 2.640 0.151; H 0.455 0.046 2.621; H 1.074 -0.966 -4.826; H 1.729 -1.881 0.027; H -0.692 -0.962 2.337; H 1.718 2.035 -0.264; H -2.255 1.076 0.646", "its_clusters_with_outer_waters": [{"hydrogen_bonds_given_to_the_outer_waters": 8, "hydrogen_bonds_taken_from_them": 4, "ωB97M-V_charge_on_them_e": 0.43, "B3LYP-D4_bonds_to_the_centre_Å": {"ring N of C₃H₄N₂": [1.991], "OH": [2.016], "H₂O": [2.038, 2.071, 2.073, 2.127]}, "ωB97M-V_chemical_potential_less_that_with_no_outer_waters_kJ_per_mol": -51.0}], "the_first_cluster's_B3LYP-D4_atoms_Å": "Rh 0.000 0.000 0.000; C 0.748 0.594 -4.051; C 0.297 1.008 -2.825; N 0.456 -0.038 -1.938; C 0.986 -1.063 -2.600; N 1.172 -0.705 -3.883; H 0.801 1.103 -5.010; H -0.121 1.961 -2.522; H 1.239 -2.034 -2.186; O -1.845 0.679 -0.537; O 0.706 1.929 0.260; O -0.662 -1.903 -0.080; O 1.906 -0.686 0.438; O -0.441 0.105 2.078; H -1.305 -2.005 -0.798; H 2.154 -0.388 1.358; H -2.577 -0.012 -0.512; H 0.172 2.669 -0.134; H 0.422 0.215 2.553; H 1.567 -1.305 -4.604; H 1.920 -1.691 0.427; H -0.839 -0.757 2.384; H 1.641 2.088 -0.055; H -2.187 1.492 -0.071; O -3.779 -1.091 -0.581; H -4.588 -0.710 -0.955; H -4.028 -1.391 0.332; O 3.446 2.672 2.189; H 3.369 2.745 1.210; H 3.049 3.485 2.536; O 2.149 0.400 2.844; H 2.616 1.264 2.676; H 2.596 -0.018 3.596; O 3.857 0.112 -1.437; H 3.225 -0.259 -0.783; H 4.732 -0.173 -1.135; O 1.569 -3.273 0.141; H 1.546 -3.815 0.944; H 0.633 -2.951 0.003; O 1.755 4.133 -2.399; H 1.967 5.079 -2.431; H 0.876 4.088 -1.977; O 3.133 2.589 -0.576; H 3.494 1.774 -1.003; H 2.788 3.176 -1.290; O -0.658 4.047 -0.706; H -1.522 3.767 -0.317; H -0.399 4.828 -0.192; O -4.283 -1.973 1.947; H -4.603 -1.271 2.533; H -3.338 -2.115 2.204; O -1.599 -2.269 2.322; H -1.279 -2.293 1.365; H -1.185 -3.019 2.776; O -1.968 2.236 3.050; H -1.352 2.856 3.469; H -1.409 1.484 2.747; O -2.760 2.909 0.585; H -3.715 3.062 0.526; H -2.547 2.774 1.549"}], "run_times": ["a search by a learned potential (OrbMol-v2, with a cheap continuum), with single points by B3LYP-D4 in C-PCM water in PySCF, 3 runs (3 to 19 atoms): 18 to 146 s each on 8 vCPUs (AMD EPYC).", "relaxation of the likeliest forms by B3LYP-D4 in C-PCM water, in PySCF, 2 runs (19 to 24 atoms): 352 to 1,080 s each on 8 vCPUs (AMD EPYC).", "a search by a learned potential (OrbMol-v2, with a cheap continuum), with single points and forces by B3LYP-D4 in C-PCM water in PySCF, 2 runs (19 to 24 atoms): 122 to 475 s each on 8 vCPUs (AMD EPYC, Intel Xeon).", "relaxation of the likeliest forms by B3LYP-D4 in C-PCM water, in PySCF, 2 runs (3 to 8 atoms): 17 to 31 s each on 4 vCPUs (AMD EPYC).", "vibrations by B3LYP-D4 in C-PCM water, in PySCF, 2 runs (3 to 8 atoms): 5 to 59 s each on 4 vCPUs (AMD EPYC).", "def2-TZVPD single points in PySCF, in four functionals in SMD water, and in ωB97M-V also in C-PCM and a vacuum, 9 runs (3 to 24 atoms): 11 to 1,038 s each on 4 vCPUs (AMD EPYC).", "vibrations by B3LYP-D4 in C-PCM water, in PySCF, 2 runs (19 to 24 atoms): 204 to 999 s each on 16 vCPUs (AMD EPYC, Intel Xeon).", "a search of outer waters by a learned potential (OrbMol-v2, with a cheap continuum), 7 runs (44 to 60 atoms): 441 to 1,294 s each on 32 vCPUs (AMD EPYC, Intel Xeon).", "relaxation with outer waters by B3LYP-D4 in C-PCM water, in PySCF, 7 runs (44 to 60 atoms): 346 to 3,484 s each on 16 vCPUs (AMD EPYC, Intel Xeon).", "vibrations with outer waters by B3LYP-D4 in C-PCM water, in PySCF, 12 runs (44 to 60 atoms): 1,259 to 2,766 s each on 32 vCPUs (AMD EPYC, Intel Xeon).", "def2-TZVPD single points in PySCF, in three functionals in SMD water, 6 runs (44 to 55 atoms): 520 to 1,508 s each on 16 vCPUs (AMD EPYC).", "def2-TZVPD single points in PySCF, in three functionals in SMD water (60 atoms): 919 s on 32 vCPUs (AMD EPYC)."]}